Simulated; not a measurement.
{"formula": "C28H32MnN10O8", "space_group": "P-1", "property": "electric field gradients and quadrupole couplings", "method": {"name": "r²SCAN+rVV10", "program": "dft", "known_error": "In our tests on 74 crystals, none a known magnet or with a U, 83 quadrupole couplings lay typically 10% from the measured ones, but small ones can be far off, and in four salts with nearly degenerate d orbitals Fe's Mössbauer splittings were mostly 1.6 to 3 times too large."}, "notes": ["The gradients are for atoms at rest. Vzz is the tensor's principal value of largest size. A coupling is the size of eQVzz/h, for the isotope's tabulated quadrupole moment Q (Stone, IAEA, INDC(NDS)-0833, 2021). A site's number counts its element's sites in the structure's order.", "The gradients are those of the magnetic state, whose order, uneven filling of the orbitals or slight distortion can give a site a gradient or an asymmetry that the structure's symmetry forbids. Where it makes a site's atoms differ, the largest is given. An NQR line leaves out the hyperfine field of that order, which would split it.", "Our tests had no ²H, and no ¹⁴N in a molecule. Where water or a CH₃, NH₃ or NH₄ group turns, a measured coupling is an average, and can be far smaller.", "The remaining notes are on the crystal's structure and ground state.", "Without a U, the gap in r²SCAN+rVV10 of a compound with moments on an open d shell can be several times too narrow.", "r²SCAN+rVV10 can choose the wrong magnetic order, or give one to a crystal that really has none."], "caution": "Some of these results are doubtful; see the notes after them.", "values": {"sites": {"Mn": {"Vzz_1e21_V_per_m2": 2.18, "asymmetry": 0.2, "Vzz_axis": "at 14° to its shortest bond (to O)", "isotope": "55Mn", "quadrupole_coupling_size_MHz": 17.4, "highest_NQR_line_MHz": 5.19}, "C1": {"Vzz_1e21_V_per_m2": -2.08, "asymmetry": 0.14}, "C2": {"Vzz_1e21_V_per_m2": 3.36, "asymmetry": 0.33}, "C3": {"Vzz_1e21_V_per_m2": -1.84, "asymmetry": 0.02}, "C4": {"Vzz_1e21_V_per_m2": 2.6, "asymmetry": 0.57}, "C5": {"Vzz_1e21_V_per_m2": 2.73, "asymmetry": 0.1}, "C6": {"Vzz_1e21_V_per_m2": 2.76, "asymmetry": 0.05}, "C7": {"Vzz_1e21_V_per_m2": 3.12, "asymmetry": 0.04}, "C8": {"Vzz_1e21_V_per_m2": -2.03, "asymmetry": 0.12}, "C9": {"Vzz_1e21_V_per_m2": -2.47, "asymmetry": 0.54}, "C10": {"Vzz_1e21_V_per_m2": -2.77, "asymmetry": 0.36}, "C11": {"Vzz_1e21_V_per_m2": 2.44, "asymmetry": 0.64}, "C12": {"Vzz_1e21_V_per_m2": 2.72, "asymmetry": 0.19}, "C13": {"Vzz_1e21_V_per_m2": -1.92, "asymmetry": 0.25}, "C14": {"Vzz_1e21_V_per_m2": 3.5, "asymmetry": 0.29}, "O1": {"Vzz_1e21_V_per_m2": -12.5, "asymmetry": 0.85, "isotope": "17O", "quadrupole_coupling_size_MHz": 7.76, "highest_NQR_line_MHz": 2.1}, "O2": {"Vzz_1e21_V_per_m2": 21.2, "asymmetry": 0.95, "isotope": "17O", "quadrupole_coupling_size_MHz": 13.1, "highest_NQR_line_MHz": 3.5}, "O3": {"Vzz_1e21_V_per_m2": 21.6, "asymmetry": 0.77, "isotope": "17O", "quadrupole_coupling_size_MHz": 13.4, "highest_NQR_line_MHz": 3.67}, "O4": {"Vzz_1e21_V_per_m2": 21.8, "asymmetry": 0.83, "isotope": "17O", "quadrupole_coupling_size_MHz": 13.5, "highest_NQR_line_MHz": 3.67}, "N1": {"Vzz_1e21_V_per_m2": -6.06, "asymmetry": 0.29, "isotope": "14N", "quadrupole_coupling_size_MHz": 2.99, "highest_NQR_line_MHz": 2.46}, "N2": {"Vzz_1e21_V_per_m2": -4.94, "asymmetry": 0.21, "isotope": "14N", "quadrupole_coupling_size_MHz": 2.44, "highest_NQR_line_MHz": 1.96}, "N3": {"Vzz_1e21_V_per_m2": -6.25, "asymmetry": 0.27, "isotope": "14N", "quadrupole_coupling_size_MHz": 3.09, "highest_NQR_line_MHz": 2.53}, "N4": {"Vzz_1e21_V_per_m2": -4.8, "asymmetry": 0.21, "isotope": "14N", "quadrupole_coupling_size_MHz": 2.37, "highest_NQR_line_MHz": 1.91}, "N5": {"Vzz_1e21_V_per_m2": 0.32, "asymmetry": 0.96, "isotope": "14N", "quadrupole_coupling_size_MHz": 0.156, "highest_NQR_line_MHz": 0.155}, "H1": {"Vzz_1e21_V_per_m2": 2.97, "asymmetry": 0.09, "isotope": "2H", "quadrupole_coupling_size_MHz": 0.205, "highest_NQR_line_MHz": 0.159}, "H2": {"Vzz_1e21_V_per_m2": 2.64, "asymmetry": 0.07, "isotope": "2H", "quadrupole_coupling_size_MHz": 0.183, "highest_NQR_line_MHz": 0.14}, "H3": {"Vzz_1e21_V_per_m2": 2.89, "asymmetry": 0.12, "isotope": "2H", "quadrupole_coupling_size_MHz": 0.199, "highest_NQR_line_MHz": 0.155}, "H4": {"Vzz_1e21_V_per_m2": 2.61, "asymmetry": 0.08, "isotope": "2H", "quadrupole_coupling_size_MHz": 0.18, "highest_NQR_line_MHz": 0.139}, "H5": {"Vzz_1e21_V_per_m2": 2.81, "asymmetry": 0.06, "isotope": "2H", "quadrupole_coupling_size_MHz": 0.194, "highest_NQR_line_MHz": 0.149}, "H6": {"Vzz_1e21_V_per_m2": 3.11, "asymmetry": 0.14, "isotope": "2H", "quadrupole_coupling_size_MHz": 0.215, "highest_NQR_line_MHz": 0.169}, "H7": {"Vzz_1e21_V_per_m2": 2.76, "asymmetry": 0.08, "isotope": "2H", "quadrupole_coupling_size_MHz": 0.191, "highest_NQR_line_MHz": 0.147}, "H8": {"Vzz_1e21_V_per_m2": 2.86, "asymmetry": 0.06, "isotope": "2H", "quadrupole_coupling_size_MHz": 0.197, "highest_NQR_line_MHz": 0.151}, "H9": {"Vzz_1e21_V_per_m2": 3.64, "asymmetry": 0.1, "isotope": "2H", "quadrupole_coupling_size_MHz": 0.252, "highest_NQR_line_MHz": 0.195}, "H10": {"Vzz_1e21_V_per_m2": 2.82, "asymmetry": 0.08, "isotope": "2H", "quadrupole_coupling_size_MHz": 0.195, "highest_NQR_line_MHz": 0.15}, "H11": {"Vzz_1e21_V_per_m2": 2.98, "asymmetry": 0.09, "isotope": "2H", "quadrupole_coupling_size_MHz": 0.206, "highest_NQR_line_MHz": 0.159}, "H12": {"Vzz_1e21_V_per_m2": 3.0, "asymmetry": 0.1, "isotope": "2H", "quadrupole_coupling_size_MHz": 0.207, "highest_NQR_line_MHz": 0.161}, "H13": {"Vzz_1e21_V_per_m2": 2.68, "asymmetry": 0.04, "isotope": "2H", "quadrupole_coupling_size_MHz": 0.185, "highest_NQR_line_MHz": 0.141}, "H14": {"Vzz_1e21_V_per_m2": 2.83, "asymmetry": 0.06, "isotope": "2H", "quadrupole_coupling_size_MHz": 0.196, "highest_NQR_line_MHz": 0.15}, "H15": {"Vzz_1e21_V_per_m2": 2.72, "asymmetry": 0.06, "isotope": "2H", "quadrupole_coupling_size_MHz": 0.188, "highest_NQR_line_MHz": 0.144}, "H16": {"Vzz_1e21_V_per_m2": 2.79, "asymmetry": 0.11, "isotope": "2H", "quadrupole_coupling_size_MHz": 0.193, "highest_NQR_line_MHz": 0.15}}}, "structure": {"cell": {"a": 7.998, "b": 9.942, "c": 10.625, "alpha": 100.52, "beta": 106.92, "gamma": 106.99}, "sites": [["Mn", "1a", 0, 0, 0], ["C", "2i", 0.0421, 0.9098, 0.273], ["C", "2i", 0.0904, 0.8543, 0.498], ["C", "2i", 0.2075, 0.3463, 0.0457], ["C", "2i", 0.1664, 0.733, 0.5094], ["C", "2i", 0.2127, 0.6625, 0.4062], ["C", "2i", 0.1851, 0.6881, 0.6279], ["C", "2i", 0.2744, 0.5469, 0.4216], ["C", "2i", 0.3003, 0.0908, 0.3217], ["C", "2i", 0.3105, 1.0506, 0.4391], ["C", "2i", 0.3806, 0.4561, 0.1091], ["C", "2i", 0.2516, 0.5758, 0.6454], ["C", "2i", 0.2948, 0.5039, 0.5406], ["C", "2i", 0.4092, 0.2406, 0.089], ["C", "2i", 0.2913, 0.5418, 0.7812], ["O", "2i", 0.1646, 0.8812, 0.9306], ["O", "2i", 0.3786, 0.1938, 0.7481], ["O", "2i", 0.3404, 0.7725, 0.1188], ["O", "2i", 0.4306, 0.0207, 0.8337], ["N", "2i", 0.1318, 1.0018, 0.218], ["N", "2i", 0.1445, 0.9356, 0.4066], ["N", "2i", 0.2266, 0.2119, 0.0339], ["N", "2i", 0.5071, 0.387, 0.1357], ["N", "2i", 0.4883, 0.1473, 0.8205], ["H", "2i", 0.0712, 0.3548, 0.0089], ["H", "2i", 0.0635, 0.1908, 0.5402], ["H", "2i", 0.0977, 0.1721, 0.7779], ["H", "2i", 0.1395, 0.9324, 0.5997], ["H", "2i", 0.2016, 0.6968, 0.3136], ["H", "2i", 0.24, 0.8514, 1.0041], ["H", "2i", 0.1485, 0.7424, 0.7085], ["H", "2i", 0.3059, 0.4901, 0.3395], ["H", "2i", 0.252, 0.9392, 0.8957], ["H", "2i", 0.4248, 0.5743, 0.1389], ["H", "2i", 0.4033, 0.1776, 0.3067], ["H", "2i", 0.4161, 0.0938, 0.541], ["H", "2i", 0.2136, 0.5816, 0.8388], ["H", "2i", 0.3454, 0.415, 0.5524], ["H", "2i", 0.2559, 0.4243, 0.7684], ["H", "2i", 0.4732, 0.1594, 0.0995]], "relaxed_in": "r²SCAN+rVV10", "starting_structure": "a measured one from the Crystallography Open Database"}, "ground_state": {"method": "r²SCAN+rVV10", "program": "dft", "energy_above_hull_meV_per_atom": 287, "magnetic_order": "ferromagnetic", "kind_of_order_is_decided_in_this_method": false}, "notes_on_the_results": {"notes": ["By Löwdin's projections, Mn's d orbitals hold 5.22 electrons, and dxy + dx²−y² − (dxz + dyz)/2 − dz² is +0.01, with z along the axis of Vzz. These counts move charge from anions to cations, so they compare only between sites with like neighbours, and to about 0.03 electron. A positive imbalance makes Vzz more positive, but uneven p orbitals, which aren't counted, often outweigh it.", "Where the asymmetry is near 1, Vzz's sign and axis say little.", "The remaining notes are on the crystal's structure and ground state.", "The crystal's relaxation moved far from the starting structure.", "Its volume ends 8% smaller than in the measured structure from which it began. The calculation leaves out thermal and zero-point expansion.", "The magnetic order is undecided, since the lowest states are too close to rank with confidence. The spins lie 8.0 Å or more apart and hardly couple, so they would be paramagnetic at all but the lowest temperatures."]}, "run_times": {"this_property": ["r²SCAN+rVV10 single point with electric field gradients (79 atoms, 72 k-points, spin-polarised): 3.3 min on 16 vCPUs (AMD EPYC).", "r²SCAN+rVV10 single point (79 atoms, 72 k-points, spin-polarised): 4.4 min on 16 vCPUs (AMD EPYC).", "Together these used 2.0 vCPU-hours."]}}